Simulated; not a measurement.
{"formula": "CaAuGaAl", "space_group": "Amm2", "property": "relaxed structure and formation energy", "method": {"name": "r²SCAN", "program": "our DFT code", "known_error": "On alloys and other crystals with few anions or none in our tests, it missed measured formation enthalpies by 0.05 eV per atom and volumes by 1.5% on average. Its competing phases and elements may have used any of our builds. Put on one zero, their energies agreed within 0.13 meV per atom in nine of ten, but about one magnetic run in fifty ended in another state."}, "notes": ["A learned potential took the relaxation's first steps, and DFT finished it. No distortion of lower symmetry was looked for, except any that an order of spins or orbitals brings, so the crystal may be unstable against one.", "The values with spin–orbit coupling rest on a further run, with no atom moved. All the others leave it out. In our tests on six compounds, our DFT code and VASP differed by 0.01 eV per atom on average in the coupling's effect on the formation energy.", "The hull is built from a list of measured and predicted phases of these elements, in the same method. Most of those were relaxed by a learned potential and then loosely by DFT, which in a few left the potential's cell as it was.", "In our tests the cohesive energies of 22 transition metals missed by 0.4 eV per atom on average, and a compound carries its elements' errors in proportion.", "The states at the Fermi level are averaged over about 0.1 eV.", "A label such as Ca1 counts that element's sites, in the structure's order.", "The formation energy is relative to fcc Ca, fcc Au, α-Ga and fcc Al.", "Our list of phases has no other structure of this formula, so none was compared."], "values": {"formation_energy_eV_per_atom": -0.624, "energy_above_hull_meV_per_atom": 53, "cohesive_energy_eV_per_atom": 3.61, "band_gap_eV": 0.0, "states_at_fermi_level_per_eV_per_atom": 0.26, "unenhanced_sommerfeld_coefficient_mJ_per_K2_per_mol_of_atoms": 0.62, "density_g_per_cm3": 7.03, "volume_Å3_per_atom": 19.72, "magnetic_order": "none", "formation_energy_with_spin_orbit_eV_per_atom": -0.645, "band_gap_with_spin_orbit_eV": 0.0, "states_at_fermi_level_with_spin_orbit_per_eV_per_atom": 0.27, "dimensions_of_bonding": 3, "is_polar": true, "nearest_neighbours_Å": {"Au–Al": 2.62, "Ga–Ga": 2.68, "Ca–Au": 2.94}, "neighbours": {"Ca1": "3 Au (1 at 2.94 and 2 at 3.14 Å), 4 Ga at 3.09 Å, 6 Al (2 at 3.21 and 4 at 3.43 Å) and 2 Ca at 3.82 Å [2 more Au at 3.71 Å]", "Ca2": "3 Au (1 at 3.02 and 2 at 3.09 Å), 4 Al at 3.12 Å, 6 Ga (2 at 3.33 and 4 at 3.34 Å) and 2 Ca at 3.82 Å [2 more Au at 3.69 Å]", "Au1": "4 Al at 2.68 Å, 2 Ga at 2.75 Å and 3 Ca (1 at 2.94 and 2 at 3.14 Å)", "Au2": "2 Al at 2.62 Å, 4 Ga at 2.74 Å and 3 Ca (1 at 3.02 and 2 at 3.09 Å)", "Ga": "1 Ga at 2.68 Å, 3 Au (2 at 2.74 and 1 at 2.75 Å), 1 Al at 2.83 Å and 5 Ca (2 at 3.09, 1 at 3.33 and 2 at 3.34 Å)", "Al": "3 Au (1 at 2.62 and 2 at 2.68 Å), 1 Al at 2.68 Å, 1 Ga at 2.83 Å and 5 Ca (2 at 3.12, 1 at 3.21 and 2 at 3.43 Å) [2 more Ga at 3.38 Å]"}, "lowest_mixture_of_other_formulas": [{"formula": "CaAuGaAl2", "space_group": "I4mm", "share_of_atoms": 0.625, "formation_energy_eV_per_atom": -0.617, "structure_is_from": "OQMD"}, {"formula": "CaAuGa", "space_group": "Imm2", "share_of_atoms": 0.375, "formation_energy_eV_per_atom": -0.776, "structure_is_by_analogy": true}], "energy_above_that_mixture_meV_per_atom": 53}, "structure": {"cell": {"a": 6.902, "b": 4.423, "c": 10.334}, "sites": [["Ca", "2a", 0, 0, 0], ["Ca", "2b", 0.5, 0, 0.159], ["Au", "2a", 0, 0, 0.2843], ["Au", "2b", 0.5, 0, 0.8672], ["Ga", "4c", 0.306, 0, 0.4541], ["Al", "4c", 0.1942, 0, 0.7178]], "relaxed_in": "r²SCAN", "before_relaxation": {"source": "a calculated one from the Open Quantum Materials Database", "space_group": "Amm2", "cell": {"a": 6.952, "b": 4.465, "c": 10.391}, "sites": [["Ca", "2a", 0, 0, 0], ["Ca", "2b", 0.5, 0, 0.1602], ["Au", "2a", 0, 0, 0.2845], ["Au", "2b", 0.5, 0, 0.8674], ["Ga", "4c", 0.3046, 0, 0.4563], ["Al", "4c", 0.1943, 0, 0.7171]]}}, "notes_on_the_results": {"notes": ["The CaAuGa in the mixture lies 7 meV per atom below a measured form, which is in space group Pnma (COD 1510615).", "No moments survive from a start with parallel spins."]}, "run_times": {"relaxation_and_ground_state": ["The learned potential PET-MAD, first guess at the structure, which DFT may not use (8 atoms): 9 s on 4 vCPUs (Intel Xeon).", "Our DFT code, r²SCAN single point, 4 runs (8 atoms): from 9 s (240 k-points, light settings) to 26 s (576 k-points) on 4 vCPUs (Intel Xeon), summing to 71 s.", "Our DFT code, r²SCAN relaxation, 2 runs (8 atoms, 5 steps): 9 s (576 k-points) and 13 s (240 k-points) on 16 vCPUs.", "Our DFT code, r²SCAN single point with band energies (8 atoms, 300 k-points, bands at 262 k-points): 10 s on 16 vCPUs (AMD EPYC).", "Our DFT code, r²SCAN single point with density of states (8 atoms, 144 k-points, 1,152-point k-mesh for the density of states): 7 s on 16 vCPUs (AMD EPYC).", "Our DFT code, r²SCAN+SOC single point with density of states (8 atoms, 144 k-points, 1,152-point k-mesh for the density of states): 19 s on 16 vCPUs (AMD EPYC).", "Together these used 21 vCPU-minutes."]}}